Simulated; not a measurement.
{"formula": "Sr5Mg4In4", "space_group": "I4/m", "property": "Bader charges", "method": {"name": "r²SCAN, with Bader's analysis of the density", "program": "our DFT code", "known_error": "In our tests on over 100 crystals, our DFT code's and VASP's mean charges of an element differed by 0.01 e in the median, and by about 0.3 e at most, in perchlorates, where our DFT code's match a calculation with all the electrons."}, "notes": ["Sites are numbered by element in the order of the structure's list, and are given only where an element's atoms differ by 0.05 e or more.", "A Bader charge is not an oxidation state: in a salt it's usually smaller, and in an alloy it also counts how the atoms share the space.", "Our own script averages the atoms' charges, and gives any maximum of the density on a bond between two like atoms of a non-metal or metalloid to those atoms.", "Electrons between the atoms, as in an electride, count as an atom's unless the density has a maximum there."], "caution": "The crystal's structure or ground state is in some doubt; see the notes after the results.", "values": {"mean_charges_e": {"Sr": 1.19, "Mg": 1.06, "In": -2.52}, "charges_of_unlike_sites_e": {"Sr1": 0.9, "Sr2": 1.27}, "mean_basin_volumes_Å3": {"Sr": 25.5, "Mg": 13.4, "In": 58.8}, "electrons_outside_the_atoms_per_formula_unit": 0.13}, "structure": {"cell": {"a": 13.101, "c": 4.889}, "sites": [["Sr", "2a", 0, 0, 0], ["Sr", "8h", 0.295, 0.3638, 0], ["Mg", "8h", 0.1039, 0.568, 0], ["In", "8h", 0.0502, 0.2637, 0]], "relaxed_in": "r²SCAN", "starting_structure": "a calculated one from the Alexandria database"}, "ground_state": {"method": "r²SCAN", "program": "our DFT code", "energy_above_hull_meV_per_atom": 37, "magnetic_order": "ferrimagnetic"}, "notes_on_the_results": {"notes": ["The density has maxima away from the nuclei, whose 0.13 electrons per formula unit belong to no atom.", "The remaining notes are on the crystal's structure and ground state.", "DFT often gives a metal weak moments that the real one lacks, so this one's may not be real."]}, "run_times": {"this_property": ["Our DFT code, r²SCAN single point with Bader charges, 2 runs (13 atoms, 320 k-points, spin-polarised): 61 to 74 s each on 16 vCPUs (AMD EPYC)."]}}